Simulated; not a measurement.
{"formula": "PtIrO4", "space_group": "I4_1md", "property": "magnetic ground state among collinear orders", "method": {"name": "r²SCAN", "program": "The DFT code, and the DFT code for spin–orbit coupling, in r²SCAN's locally collinear form", "known_error": "On insulators without a U in our tests, it told rightly whether a magnet has a net moment or is an antiferromagnet in 124 of 135, missed measured ordered moments by 0.4 μB on average, and gave an order to 9 of 22 that really have none. Its competing phases and elements may have used any of our builds. Put on one zero, their energies agreed within 0.13 meV per atom in nine of ten, but about one magnetic run in fifty ended in another state."}, "notes": ["The moments are spins alone, and a site's is that within a sphere whose radius is about 0.4 of its atom's shortest bond.", "A label such as O1 counts that element's sites, in the structure's order.", "The values with spin–orbit coupling rest on a further run, with no atom moved and the spins started along c. All the others leave it out."], "caution": "Some of these results are doubtful; see the notes after them.", "values": {"magnetic_order": "antiferromagnetic", "kind_of_order_is_decided_in_this_method": true, "net_moment_μB_per_formula_unit": 0.0, "site_moments_μB": {"Ir": [0.26, -0.26, 0.19, -0.19], "O1": [0.12, -0.12, 0.09, -0.09]}, "with_spin_orbit": {"sizes_of_spin_moments_μB": {"Ir": 0.2}}, "without_it_on_the_same_k_points": {"sizes_of_spin_moments_μB": {"Ir": {"from": 0.19, "to": 0.27}}}, "list_of_orders": [{"order": "the ground state's order (spins opposed in 3/4 of the Ir–Ir pairs at 3.57 Å and half at 5.52 Å)", "energy_meV_per_magnetic_atom": -7.5}, {"order": "spins opposed in 1/4 of the Ir–Ir pairs at 3.57 Å and half at 5.52 Å", "energy_meV_per_magnetic_atom": -4.0}, {"order": "parallel spins", "energy_meV_per_magnetic_atom": 0}, {"order": "spins opposed in all of the Ir–Ir pairs at 3.57 Å and none at 5.52 Å", "energy_meV_per_magnetic_atom": 0.7}]}, "structure": {"cell": {"a": 6.391, "c": 6.325}, "sites": [["Pt", "4a", 0, 0, 0], ["Ir", "4a", 0, 0, 0.4964], ["O", "8b", 0, 0.3052, 0.4996], ["O", "8b", 0, 0.3102, 0.9977]], "relaxed_in": "r²SCAN", "starting_structure": "a calculated one from the Alexandria database"}, "ground_state": {"method": "r²SCAN", "program": "The DFT code, and the DFT code for spin–orbit coupling, in r²SCAN's locally collinear form", "energy_above_hull_meV_per_atom": 23}, "notes_on_the_results": {"notes": ["The two runs' gaps are none with the coupling and 0.09 eV without it, where one under 0.05 eV counts as none. The run with the coupling was started afresh, and also from larger moments. The starts ended within 0.1 meV per atom of each other, and the first is given. With the coupling, single spins ended up to 111° from their starting order and axis, so its changes include that.", "With spin–orbit coupling, Ir's spin density can point many ways within each atom, and r²SCAN has no unique form for that. The run with it takes the locally collinear form, which follows the spin's direction at each point. The gap and Ir's spin can depend strongly on that choice, and on the code. The projected form, which is the DFT code's default and takes only the spin along one axis, tends to give narrower gaps, and the multicollinear form wider ones. None is known to be the most accurate.", "The integral of the spin density's size, whatever its direction, is 0.54 μB per formula unit with the coupling and 0.64 without it.", "By their coarse meshes of k-points, the list's energies can be several meV off.", "Spins are opposed in 3/4 of the Ir–Ir pairs at 3.57 Å. The spins form (101) layers 1.1 to 3.4 Å apart, two up and two down.", "This is the lowest state found from eight collinear starts. The list's distances and energies, per Ir, are from rougher runs with fewer k-points, on the structure relaxed from parallel spins. With the two compared states relaxed and with the full k-points, this state lies 7.1 meV per Ir below parallel spins. The list leaves out further states, from +2.9 up.", "In r²SCAN, a gap as narrow as this crystal's is often half the real one, or less."]}}